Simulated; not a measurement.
{"formula": "BaZn(CO3)F2", "space_group": "P6_3/m", "property": "point defect", "of": {"defect": "F on O's site"}, "method": {"name": "DD-RSH-CAM supercell at one k-point, with the atoms held where r²SCAN left them after a search in PBEsol, and corrected for its size", "program": "VASP 6.6.1, with our DFT code for the band gap and the permittivities, and pydefect 0.10.1 for the correction", "known_error": "This sort of defect wasn't checked systematically, but donors' levels deeper than 0.1 eV were 0.4 eV from measured ones on average, and anion vacancies' 0.2 eV."}, "notes": ["Charges from +1 to −3 were calculated, in a supercell of 64 atoms whose images lie 9.7 Å apart. There, at one mean-value k-point, away from Γ, VASP relaxed 18 defect structures with PBEsol, and then, with r²SCAN, the best at each charge that the defect held. A relaxation stops, often at its first step in the second functional, once it is predicted to gain under 4 meV more in the first or 8 meV in the second, and that gain is counted. One that runs out of steps may have up to 50 meV left. The size correction (after Kumagai and Oba) uses a static permittivity of 7.8 to 11.6 by axis.", "The study in r²SCAN has these doubts. A charge more negative than −1 would be unusual for this defect, and isn't counted. Its last electrons may be trapped on the host's atoms beside it. Whether a charge more negative than −1 is stable isn't known, since that turns on an energy that this method can't give. The hybrid ran only on its structures, so a level beside a charge of −2 isn't settled here either.", "Only the nearest neighbours are listed, so longer bonds may be left out.", "In our tests on nine oxides of Zn, Cd or main-group metals, DD-RSH-CAM's gap was always wider than the measured one, by 0.7 eV on average. So this gap may be too wide, and levels may lie nearer one edge or both than is given.", "The remaining notes are on the crystal's structure and ground state.", "The gap in r²SCAN is typically 20 to 30% too narrow, by our tests."], "caution": "Some of these results are doubtful; see the notes after them.", "structure": {"cell": {"a": 4.853, "c": 9.812}, "sites": [["Ba", "2b", 0, 0, 0], ["Zn", "2c", "1/3", "2/3", 0.25], ["C", "2d", "2/3", "1/3", 0.25], ["O", "6h", 0.3777, 0.1036, 0.25], ["F", "4f", "1/3", "2/3", 0.0456]], "relaxed_in": "r²SCAN", "starting_structure": "a measured one from the Crystallography Open Database"}, "values": {"host_band_gap_eV": 9.88, "stable_charges": [1, -1], "further_charges_may_be_stable": true, "transition_levels": [{"charges": "+1/-1", "above_valence_band_eV": 6.23, "below_conduction_band_eV": 3.65}]}, "ground_state": {"method": "r²SCAN", "program": "our DFT code", "energy_above_hull_meV_per_atom": 0, "magnetic_order": "none"}, "notes_on_the_results": {"notes": ["VASP then ran DD-RSH-CAM on five of the defect's structures and on the perfect cell, with the atoms held. Those are the states that were stable in r²SCAN or might become so, and the hybrid hasn't tested any other charge. The valence-band top is the perfect cell's highest level, moved by r²SCAN's step from its k-point to the true top, and the gap of 9.9 eV is DD-RSH-CAM's by our DFT code. DD-RSH-CAM's share of exact exchange falls from 100% at short range to 36% at long range, which is the inverse of the crystal's electronic permittivity, and is half way between at 0.3 Å.", "As the Fermi level rises through the gap, the defect's charge seems to go from +1 to −1, then −2, then −3. (+1/−1) lies 6.23 eV above the valence-band top and 3.65 eV below the conduction-band bottom. It takes more than one electron at once (negative U), and there the charge 0 lies 0.52 eV higher. (−1/−2) isn't settled, and came out 8.88 eV above the valence-band top and 1.00 eV below the conduction-band bottom. (−2/−3) isn't settled, and came out 9.37 eV above the valence-band top and 0.51 eV below the conduction-band bottom.", "Counting from the valence-band top, the study from r²SCAN's energies, in HSE06's gap of 7.1 eV, has (+1/−1) at 4.11 eV; (−1/−2) at 6.69 eV; (−2/−3) at 7.08 eV. That puts (+1/−1) 3.04 eV, (−1/−2) 0.46 eV and (−2/−3) 0.06 eV below HSE06's conduction-band bottom. Not all of that study's levels are settled.", "At a charge of +1, it has 1 C at 1.41 Å, where O had 1 C at 1.28 Å and 1 Zn at 2.02 Å (of which 1 Zn is now 2.35 Å away). At a charge of −1, it has 2 Zn at 2.03 to 2.36 Å, 3 O at 2.40 to 2.44 Å and 2 Ba at 2.65 Å, where O had 1 C at 1.28 Å, 1 Zn at 2.02 Å and 1 O at 2.22 Å (of which 1 C is now 2.78 Å away), and lies 0.6 Å off the site, and one C atom has moved 0.9 Å away from the defect's site. At a charge of −2, with one unpaired electron and 58% of the atoms' spin on one C, it has 2 Zn at 2.04 to 2.30 Å, 3 O at 2.38 to 2.46 Å and 2 Ba at 2.66 Å, where O had 1 C at 1.28 Å, 1 Zn at 2.02 Å and 1 O at 2.22 Å (of which 1 C is now 2.83 Å away), and lies 0.6 Å off the site, and one C atom has moved 1.0 Å away from the defect's site. At a charge of −3, it has 2 Zn at 2.04 to 2.26 Å, 2 O at 2.38 to 2.45 Å, 2 Ba at 2.54 to 2.77 Å and 1 C at 2.73 Å, where O had 1 C at 1.28 Å, 1 Zn at 2.02 Å and 1 Ba at 2.95 Å, and lies 0.6 Å off the site, and one C atom has moved 1.0 Å away from the defect's site.", "At a charge of +1, DD-RSH-CAM leaves a force of 1.6 eV/Å, net of any in the perfect cell, on an atom, so that state might gain up to some tenths of an eV by relaxing."]}, "run_times": {"this_property": ["Our DFT code, r²SCAN DFPT permittivity and Born charges with their ground state (16 atoms, 75 k-points, further k-points of its own for the field's response): 8 s on 16 vCPUs (AMD EPYC).", "Our DFT code, RPA@r²SCAN dielectric matrix at one q-point with its ground state (16 atoms, 4 k-points, 835 empty bands, 150 eV screening cutoff): 12 s on 16 vCPUs (AMD EPYC).", "Our DFT code, DD-RSH-CAM single point (16 atoms, 32 k-points): 29 s on 16 vCPUs (AMD EPYC).", "Our DFT code, DD-RSH-CAM's screened stand-in single point with band energies (16 atoms, 32 k-points, bands at 1 k-point): 31 s on 16 vCPUs (AMD EPYC).", "Our DFT code, r²SCAN single point (16 atoms, 75 k-points): 8 s on 4 vCPUs (AMD EPYC).", "Our DFT code, HSE06 single point with band energies (16 atoms, 32 k-points, bands at 1 k-point): 26 s on 16 vCPUs (AMD EPYC).", "Our DFT code, r²SCAN single point with band energies (16 atoms, 108 k-points, bands at 4 k-points): 12 s on 4 vCPUs (AMD EPYC).", "Our DFT code, r²SCAN DFPT Γ-point phonons, permittivity and Born charges with their ground state (16 atoms, 75 k-points, further k-points of its own for the field's response): 21 s on 16 vCPUs (AMD EPYC).", "pydefect, finite-size charge corrections, 24 runs: 2 to 3 s each on 4 vCPUs (AMD EPYC), summing to 57 s.", "Its runs, timed or not, include those on the perfect crystal, and the semilocal search for the defect's structures."]}}